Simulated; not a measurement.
{"formula": "Ba2YCu4O8", "space_group": "Cmmm", "property": "the elastic constants, and the bulk, shear and Young's moduli", "method": {"name": "small strains, starting from the crystal as relaxed in rev-vdW-DF2", "program": "VASP 6.6.1", "run_in": "rev-vdW-DF2", "as_run": ["VASP strained the relaxed crystal, in rev-vdW-DF2."], "by_quantity": ["bulk modulus: rev-vdW-DF2, Hill's mean"], "in_general": "The cell is strained slightly along each independent direction, its atoms are relaxed, and the elastic constants are read from the stresses, in the ground state's own method and magnetic order. The moduli are Hill's means for a dense polycrystal at 0 K. They say how a perfect crystal gives at first, and nothing of when it yields or breaks. Our DFT code, VASP or ABINIT gives the forces and stresses, and our own scripts fit the constants to them. Outside our DFT code they also relax the atoms, and they correct VASP's stress for its cutoff."}, "notes": ["VASP strained the relaxed crystal, in rev-vdW-DF2."], "caution": "Some of these results are doubtful; see the notes after them.", "structure": {"cell": {"a": 3.89, "b": 27.043, "c": 3.844}, "sites": [["Ba", "4i", 0, 0.1359, 0], ["Y", "2a", 0, 0, 0], ["Cu", "4j", 0, 0.287, 0.5], ["Cu", "4j", 0, 0.4382, 0.5], ["O", "4i", 0, 0.4476, 0], ["O", "4j", 0, 0.0527, 0.5], ["O", "4j", 0, 0.2172, 0.5], ["O", "4j", 0, 0.3551, 0.5]], "relaxed_in": "rev-vdW-DF2", "starting_structure": "a measured one from the Crystallography Open Database"}, "values": {"bulk_modulus_in_GPa": 116, "shear_modulus_in_GPa": 45, "Young's_modulus_in_GPa": 119}, "notes_on_the_results": {"notes": ["Elastic constants in GPa (atoms relaxed under strains of about 2%, x along a and y in the plane of a and b): C₁₁ = 255, C₁₂ = 79.3, C₁₃ = 109, C₂₂ = 156, C₂₃ = 57.3, C₃₃ = 186, C₄₄ = 15.5, C₅₅ = 74.1, C₆₆ = 54.3.", "A polycrystal, by Hill's mean: bulk modulus 116 GPa, shear modulus 45.0 GPa, Young's modulus 119 GPa, Poisson's ratio 0.33. The crystal is so anisotropic that the mean is only a rough guide, since Reuss's and Voigt's bounds put the shear modulus between 37.8 and 52.2 GPa.", "A strain moves atoms by up to 0.12 Å, so a constant may depend on the strain's size."]}, "run_times": {"this_calculation": ["The learned potential PET-OMat, finite-difference Hessian to precondition DFT's relaxation, 7 runs (15 atoms): 9 to 12 s each on 4 vCPUs, summing to 74 s.", "VASP, rev-vdW-DF2 relaxation in a fixed cell for the elastic constants, 7 runs (15 atoms, 15×15×15 k-mesh): from 67 min (3 steps) to 3.6 h (4 steps) on 32 vCPUs, summing to 17 h.", "VASP, rev-vdW-DF2 single point for the elastic constants (15 atoms, 15×15×15 k-mesh): 34 min on 32 vCPUs (Intel Xeon).", "Together these used 570 vCPU-hours."]}}